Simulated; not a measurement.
{"series": "Exchange of Cp in TiCp(NMe2)3 with a co-reactant, in the gas", "what_changes": "the co-reactant", "about": "These values are gathered from the members' own records, and the series may have further members that aren't given here. A pair of members is compared in the methods that have both. The methods disagree on it if two put it in opposite orders, each by more than any stated margin, and it's otherwise too close to tell if one is within that margin. Signs are counted likewise. A percentage is null where the mean size is within the margin. Agreement between methods doesn't show that they're right.", "quantities": [{"quantity": "the reaction's enthalpy at 298 K, in kJ/mol", "methods_and_checks": ["Single points, in Gaussian bases, on PBE0-D3(BJ) structures, with shared vibrational and spin–orbit terms. CCSD(T) is in a triple-zeta basis, with MP2's correction to quadruple zeta. A member may never have been made. The check that follows covers only the members that are marked as within it. On 30 measured exchange enthalpies (nearly all the mean, per ligand, of replacing all of a centre's halides, methyls or hydrides with HF or water), ωB97M-V is off by a mean of 5 kJ/mol (11%), and passes the marks that were set beforehand."], "members": [{"member": "H2, which leaves H on the centre and gives H–Cp", "ωB97M-V": 134.9, "PBE0-D3(BJ)": 136.6, "r²SCAN-D4": 145.1, "ωB97M(2)": 157.4, "CCSD(T)": 153.9}, {"member": "HF, which leaves F on the centre and gives H–Cp", "ωB97M-V": -59.9, "PBE0-D3(BJ)": -57.5, "r²SCAN-D4": -68.2, "ωB97M(2)": -41.3, "CCSD(T)": -40.0}, {"member": "NH3, which leaves NH2 on the centre and gives H–Cp", "ωB97M-V": 64.1, "PBE0-D3(BJ)": 64.3, "r²SCAN-D4": 63.2, "ωB97M(2)": 83.0, "CCSD(T)": 75.4}, {"member": "H2O, which leaves OH on the centre and gives H–Cp", "ωB97M-V": 1.1, "PBE0-D3(BJ)": 3.1, "r²SCAN-D4": -3.2, "ωB97M(2)": 19.3, "CCSD(T)": 15.2}], "agreement": {"margin": 4.0, "all methods": {"on_each_member's_sign": {"agree": 3, "disagree": 0, "too_close_to_tell": 1}, "on_each_pair's_order": {"agree": 6, "disagree": 0}}, "PBE0-D3(BJ) against ωB97M-V": {"on_each_member's_sign": {"agree": 3, "disagree": 0, "too_close_to_tell": 1}, "on_each_pair's_order": {"agree": 6, "disagree": 0}, "mean_difference": 1.57, "mean_absolute_difference_as_percent_of_the_mean_size": 2.4, "mean_absolute_difference_in_changes_between_members_as_percent_of_their_mean_size": 1.1}, "r²SCAN-D4 against ωB97M-V": {"on_each_member's_sign": {"agree": 3, "disagree": 0, "too_close_to_tell": 1}, "on_each_pair's_order": {"agree": 6, "disagree": 0}, "mean_difference": -0.825, "mean_absolute_difference_as_percent_of_the_mean_size": 9.1, "mean_absolute_difference_in_changes_between_members_as_percent_of_their_mean_size": 9.1}, "ωB97M(2) against ωB97M-V": {"on_each_member's_sign": {"agree": 3, "disagree": 0, "too_close_to_tell": 1}, "on_each_pair's_order": {"agree": 6, "disagree": 0}, "mean_difference": 19.6, "mean_absolute_difference_as_percent_of_the_mean_size": 30.1, "mean_absolute_difference_in_changes_between_members_as_percent_of_their_mean_size": 2.0}, "CCSD(T) against ωB97M-V": {"on_each_member's_sign": {"agree": 3, "disagree": 0, "too_close_to_tell": 1}, "on_each_pair's_order": {"agree": 6, "disagree": 0}, "mean_difference": 16.1, "mean_absolute_difference_as_percent_of_the_mean_size": 24.7, "mean_absolute_difference_in_changes_between_members_as_percent_of_their_mean_size": 4.7}}}, {"quantity": "the saddle point's enthalpy over the separate reactants at 298 K, in kJ/mol", "methods_and_checks": ["Single points, in Gaussian bases, on PBE0-D3(BJ) structures, with shared vibrational and spin–orbit terms. CCSD(T) is in a triple-zeta basis, with MP2's correction to quadruple zeta. A member may never have been made. The check that follows covers only the members that are marked as within it. A check on 9 measured activation energies (of β-hydride elimination from alkyls of B, Al and Ga, and of the decay of SiH4, Si2H6 and GeH4) missed its marks, as only 5 gave a saddle in PBE0. With ωB97M-V added for such saddles, 9 of the same cases give one, and ωB97M-V is off by a mean of 10 kJ/mol (6.3%), and most on Si2H6, whose saddle lies under its products. Its changes between like molecules are 83% off, and too few are clear for a verdict. Any complex of the two reactants isn't calculated here. Where a Lewis acid meets a base such as NH3 or H2O, the barrier from their complex can be higher by 100 kJ/mol or more."], "members": [{"member": "H2, which leaves H on the centre and gives H–Cp", "ωB97M-V": 201.5, "PBE0-D3(BJ)": 177.7, "r²SCAN-D4": 177.5, "ωB97M(2)": 210.3, "CCSD(T)": 208.6}, {"member": "HF, which leaves F on the centre and gives H–Cp", "ωB97M-V": 44.4, "PBE0-D3(BJ)": 37.3, "r²SCAN-D4": 18.2, "ωB97M(2)": 53.2, "CCSD(T)": 55.3}, {"member": "NH3, which leaves NH2 on the centre and gives H–Cp", "ωB97M-V": 125.4, "PBE0-D3(BJ)": 100.0, "r²SCAN-D4": 92.3, "ωB97M(2)": 139.0}, {"member": "H2O, which leaves OH on the centre and gives H–Cp", "ωB97M-V": 89.7, "PBE0-D3(BJ)": 78.3, "r²SCAN-D4": 62.9, "ωB97M(2)": 99.0, "CCSD(T)": 96.8}], "agreement": {"margin": 4.0, "all methods": {"on_each_member's_sign": {"agree": 4, "disagree": 0}, "on_each_pair's_order": {"agree": 6, "disagree": 0}}, "PBE0-D3(BJ) against ωB97M-V": {"on_each_member's_sign": {"agree": 4, "disagree": 0}, "on_each_pair's_order": {"agree": 6, "disagree": 0}, "mean_difference": -16.9, "mean_absolute_difference_as_percent_of_the_mean_size": 14.7, "mean_absolute_difference_in_changes_between_members_as_percent_of_their_mean_size": 13.3}, "r²SCAN-D4 against ωB97M-V": {"on_each_member's_sign": {"agree": 4, "disagree": 0}, "on_each_pair's_order": {"agree": 6, "disagree": 0}, "mean_difference": -27.5, "mean_absolute_difference_as_percent_of_the_mean_size": 23.9, "mean_absolute_difference_in_changes_between_members_as_percent_of_their_mean_size": 5.5}, "ωB97M(2) against ωB97M-V": {"on_each_member's_sign": {"agree": 4, "disagree": 0}, "on_each_pair's_order": {"agree": 6, "disagree": 0}, "mean_difference": 10.1, "mean_absolute_difference_as_percent_of_the_mean_size": 8.8, "mean_absolute_difference_in_changes_between_members_as_percent_of_their_mean_size": 2.9}, "CCSD(T) against ωB97M-V": {"on_each_member's_sign": {"agree": 3, "disagree": 0}, "on_each_pair's_order": {"agree": 3, "disagree": 0}, "mean_difference": 8.37, "mean_absolute_difference_as_percent_of_the_mean_size": 7.5, "mean_absolute_difference_in_changes_between_members_as_percent_of_their_mean_size": 2.4}}}]}